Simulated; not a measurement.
{"formula": "InHfSbO6", "space_group": "P-31c", "property": "band gap", "method": {"name": "HSE06, without phonons or spin–orbit coupling, but for the values that name the coupling", "program": "dft", "known_error": "In our tests on 31 oxides and halides of Zn, Cd, Ga, In, Ge, Sn or Sb, HSE06's gap was nearly always narrower than the measured one, by 0.55 eV on average."}, "notes": ["The change that spin–orbit coupling makes to the gap is from HSE06 made self-consistent with it."], "values": {"band_gap_eV": 3.97, "gap_type": "direct", "valence_top_at": "Γ", "conduction_bottom_at": "Γ", "least_direct_gap_eV": 3.97, "band_gap_with_spin_orbit_eV": 3.98, "least_direct_gap_with_spin_orbit_eV": 3.98}, "structure": {"cell": {"a": 5.314, "c": 9.111}, "sites": [["In", "2b", 0, 0, 0], ["Hf", "2c", "1/3", "2/3", 0.25], ["Sb", "2d", "2/3", "1/3", 0.25], ["O", "12i", 0.0134, 0.3552, 0.6325]], "relaxed_in": "r²SCAN", "starting_structure": "a calculated one from the Alexandria database"}, "ground_state": {"method": "r²SCAN", "program": "dft", "energy_above_hull_meV_per_atom": 107, "band_gap_eV": 2.91, "band_gap_with_spin_orbit_eV": 2.92, "magnetic_order": "none"}, "run_times": {"this_property": ["HSE06 single point with band energies, 2 runs (18 atoms): 17 s (48 k-points, bands at 4 k-points) and 19 s (32 k-points, bands at 1 k-point) on 16 vCPUs (AMD EPYC).", "HSE06+SOC single point with band energies (18 atoms, 32 k-points, bands at 1 k-point): 86 s on 32 vCPUs (AMD EPYC).", "Together these used 55 vCPU-minutes."]}}